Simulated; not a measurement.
{"formula": "ScTi3Cu2", "space_group": "P4mm", "property": "electric field gradients and quadrupole couplings", "method": {"name": "r²SCAN", "program": "dft", "known_error": "In our tests on 74 crystals, none a known magnet or with a U, 83 quadrupole couplings lay typically 10% from the measured ones, but small ones can be far off, and in four salts with nearly degenerate d orbitals Fe's Mössbauer splittings were mostly 1.6 to 3 times too large."}, "notes": ["The gradients are for atoms at rest. Vzz is the tensor's principal value of largest size. A coupling is the size of eQVzz/h, for the isotope's tabulated quadrupole moment Q (Stone, IAEA, INDC(NDS)-0833, 2021). A site's number counts its element's sites in the structure's order.", "The gradients are those of the magnetic state, whose order, uneven filling of the orbitals or slight distortion can give a site a gradient or an asymmetry that the structure's symmetry forbids. Where it makes a site's atoms differ, the largest is given. An NQR line leaves out the hyperfine field of that order, which would split it.", "The remaining notes are on the crystal's structure and ground state.", "r²SCAN can give a metal moments that are too large, or that the real one lacks, and can choose the wrong order."], "caution": "Some of these results are doubtful; see the notes after them.", "values": {"sites": {"Sc": {"Vzz_1e21_V_per_m2": -3.31, "asymmetry": 0.0, "isotope": "45Sc", "quadrupole_coupling_size_MHz": 17.6, "highest_NQR_line_MHz": 3.77}, "Ti1": {"Vzz_1e21_V_per_m2": 1.31, "asymmetry": 0.0, "isotope": "49Ti", "quadrupole_coupling_size_MHz": 7.8, "highest_NQR_line_MHz": 1.67}, "Ti2": {"Vzz_1e21_V_per_m2": 0.62, "asymmetry": 0.0, "isotope": "49Ti", "quadrupole_coupling_size_MHz": 3.71, "highest_NQR_line_MHz": 0.794}, "Ti3": {"Vzz_1e21_V_per_m2": -0.84, "asymmetry": 0.0, "isotope": "49Ti", "quadrupole_coupling_size_MHz": 5.02, "highest_NQR_line_MHz": 1.07}, "Cu1": {"Vzz_1e21_V_per_m2": -4.29, "asymmetry": 0.0, "Vzz_axis": "along c", "isotope": "63Cu", "quadrupole_coupling_size_MHz": 22.8, "highest_NQR_line_MHz": 11.4}, "Cu2": {"Vzz_1e21_V_per_m2": -3.23, "asymmetry": 0.0, "Vzz_axis": "along c", "isotope": "63Cu", "quadrupole_coupling_size_MHz": 17.2, "highest_NQR_line_MHz": 8.58}}}, "structure": {"cell": {"a": 2.982, "c": 10.94}, "sites": [["Sc", "1a", 0, 0, 0], ["Ti", "1a", 0, 0, 0.3201], ["Ti", "1b", 0.5, 0.5, 0.4868], ["Ti", "1b", 0.5, 0.5, 0.7914], ["Cu", "1a", 0, 0, 0.6375], ["Cu", "1b", 0.5, 0.5, 0.1752]], "relaxed_in": "r²SCAN", "starting_structure": "a calculated one from the Open Quantum Materials Database"}, "ground_state": {"method": "r²SCAN", "program": "dft", "energy_above_hull_meV_per_atom": 77, "magnetic_order": "antiferromagnetic", "kind_of_order_is_decided_in_this_method": false}, "notes_on_the_results": {"notes": ["By Löwdin's projections, Cu1's d orbitals hold 9.67 electrons, and dxy + dx²−y² − (dxz + dyz)/2 − dz² is −0.02, with z along the axis of Vzz; Cu2's d orbitals hold 9.68 electrons, and dxy + dx²−y² − (dxz + dyz)/2 − dz² is −0.01, with z along the axis of Vzz. These counts move charge from anions to cations, so they compare only between sites with like neighbours, and to about 0.03 electron. A positive imbalance makes Vzz more positive, but uneven p orbitals, which aren't counted, often outweigh it.", "At Sc, Ti1, Ti2 and Ti3, a coarser mesh of k-points may change the gradient by up to a quarter, or by 0.04 × 10²¹ V/m² where it is small.", "The remaining notes are on the crystal's structure and ground state.", "The magnetic order is undecided, since the lowest states are too close to rank with confidence."]}, "run_times": {"this_property": ["r²SCAN single point with electric field gradients, 2 runs (12 atoms, spin-polarised): 43 s (576 k-points) and 53 s (900 k-points) on 16 vCPUs (AMD EPYC).", "r²SCAN single point (12 atoms, 576 k-points, spin-polarised): 52 s on 16 vCPUs (AMD EPYC).", "Together these used 39 vCPU-minutes."]}}